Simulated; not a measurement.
{"material": "amorphous Zn₇₁Sn₂₉ oxide", "nominal_atomic_percent": {"O": 56.33, "Sn": 12.66, "Zn": 31.0}, "how_its_cells_were_made": "The learned potential PET-MAD-S 1.6 cooled 6 melts of about 102 atoms (starting temperature 3100 to 3600 K) at 68 to 79 K/ps, with its pressure corrected to DFT's, to 45% of their starting temperature, and then to 300 K in a few ps. VASP, in r²SCAN+rVV10 without spin, then relaxed each glass's atoms and volume at 0 K. Springs kept the hot anions from pairing. So fast a quench leaves more disorder than a real glass has, and the composition may really crystallise or unmix.", "cell": "Number 2 of 6. One cell's values scatter about the glass's.", "atoms_in_the_cell": {"O": 58, "Sn": 13, "Zn": 32}, "structure": {"method": "A learned potential's quench, last relaxed in r²SCAN+rVV10 by our DFT code.", "cubic_cell_side_angstrom": 10.733, "positions_angstrom": {"O": [[9.2, 8.93, 3.79], [8.08, 6.24, 3.84], [3.01, 10.18, 4.6], [10.51, 7.54, 5.4], [1.34, 5.91, 9.4], [8.07, 6.07, 6.6], [10.35, 3.38, 4.09], [2.99, 9.1, 8.58], [8.98, 4.83, 1.6], [0.9, 2.87, 6.58], [0.52, 5.54, 6.75], [7.34, 0.31, 8.2], [0.75, 3.23, 9.52], [4.26, 8.61, 2.24], [4.45, 1.45, 9.17], [8.56, 8.98, 6.83], [6.47, 4.79, 9.57], [2.5, 2.46, 3.02], [0.66, 10.28, 2.43], [7.83, 8.02, 9.43], [0.16, 2.32, 1.28], [1.61, 7.88, 3.55], [3.34, 3.39, 0.45], [4.95, 0.52, 6.2], [10.64, 8.35, 9.02], [3.38, 4.07, 7.88], [1.1, 9.58, 6.36], [1.41, 5.17, 1.73], [5.46, 0.76, 3.13], [6.99, 3.56, 4.08], [0.01, 0.64, 4.8], [8.49, 2.47, 9.94], [8.49, 1.33, 2.64], [7.69, 0.58, 5.15], [5.41, 9.22, 10.48], [6.05, 3.12, 7.36], [6.73, 6.58, 1.47], [8.98, 5.36, 9.44], [10.0, 7.54, 1.05], [9.44, 10.61, 10.57], [5.27, 9.11, 7.4], [4.5, 5.55, 2.63], [3.92, 6.44, 10.27], [5.52, 6.58, 7.95], [2.31, 4.96, 4.57], [3.65, 2.73, 5.43], [1.7, 8.36, 0.56], [6.19, 1.05, 0.43], [6.41, 3.65, 1.38], [1.39, 0.69, 10.39], [6.56, 8.54, 5.07], [7.2, 9.62, 1.78], [10.09, 0.75, 8.13], [3.46, 0.33, 1.08], [2.59, 0.8, 7.38], [5.63, 5.56, 5.15], [8.6, 3.2, 6.46], [3.37, 7.7, 5.81]], "Sn": [[7.46, 6.3, 8.48], [0.4, 9.36, 4.31], [6.42, 5.24, 3.11], [0.67, 0.86, 6.69], [1.37, 4.33, 8.05], [10.38, 1.65, 9.95], [5.28, 10.28, 1.56], [7.92, 4.21, 0.08], [4.3, 2.18, 7.26], [3.38, 9.68, 6.59], [8.42, 7.64, 5.25], [6.76, 10.15, 6.44], [2.17, 1.9, 1.12]], "Zn": [[2.46, 5.14, 0.06], [5.89, 0.09, 9.4], [3.57, 8.33, 3.98], [4.01, 4.64, 5.35], [10.66, 8.13, 7.19], [8.58, 2.27, 4.71], [1.03, 7.03, 1.87], [6.94, 4.28, 6.02], [1.52, 6.56, 5.24], [8.03, 0.61, 0.87], [10.69, 9.38, 0.67], [7.84, 10.29, 3.53], [7.78, 2.23, 7.95], [4.72, 6.91, 1.23], [10.57, 4.08, 2.28], [10.04, 4.32, 5.9], [4.7, 8.06, 9.06], [1.57, 3.12, 4.7], [4.65, 5.11, 8.94], [7.15, 8.24, 0.43], [2.96, 4.44, 2.74], [6.65, 2.2, 2.73], [5.34, 7.28, 6.1], [1.86, 7.83, 9.45], [10.44, 1.29, 2.93], [4.02, 1.13, 4.33], [8.72, 6.78, 2.14], [8.94, 9.67, 8.74], [2.92, 0.16, 9.38], [5.1, 2.66, 0.12], [10.2, 6.69, 10.0], [2.44, 9.56, 1.83]]}}, "density": {"method": "The volume that VASP's r²SCAN+rVV10 gave after the learned potential's quench.", "known_error": "It was 4% from the measured density (root mean square) in 45 oxide glasses and dense films.", "g_per_cm3": 6.13}, "thermal_conductivity": {"method": "Calculated by the harmonic theory of Allen and Feldman, in r²SCAN+rVV10 without spin, by our plane-wave PAW DFT code. That relaxed the cell's atoms again at its volume, to 0.003 eV/Å, and found its force constants by perturbation theory, at 500 eV and Γ. They were interpolated to 4×4×4 wavevectors, with the long-ranged forces of the Born charges. A mode's diffusivity sums its couplings to the others by the heat flux, and we gave that sum's delta function a Gaussian's standard deviation of 0.93 meV, which is four spacings of the lower half of the modes. The modes have Bose–Einstein statistics, and the structure is frozen at every temperature. Anharmonicity, the long free paths of sound waves, any electrons' heat and a film's interfaces are left out.", "known_error": "It usually reads low, and it failed its check on films. For about 55 bulk oxide glasses at room temperature, it gave a median 0.8 of the measured value, and 0.65 to 1.1 for eight in ten. About a quarter of those were measured as diffusivities, which we multiplied by our own heat capacities. For 19 oxide and nitride films the median was 0.8 too, but that range was 0.5 to 1.6, and it predicted the changes between one laboratory's films no better than assuming none. In–Zn and In–Ga–Zn oxides read 0.45 to 0.75, and no oxide of Hf or Zr could be checked. Other temperatures are nearly unchecked, and the cold values can be much lower still, as Si₃N₄'s was at 100 K.", "at_300_k_w_per_m_k": 0.821, "along_x_y_and_z_at_300_k_w_per_m_k": [0.807, 0.802, 0.854], "by_temperature_w_per_m_k": {"100 K": 0.465, "150 K": 0.611, "200 K": 0.709, "250 K": 0.776, "300 K": 0.821, "400 K": 0.875, "500 K": 0.904, "600 K": 0.921}}, "dielectric_response": {"method": "Perturbation theory in r²SCAN+rVV10 by our DFT code, on a shifted 2×2×2 mesh, with the ions' part from the harmonic modes at Γ. One soft mode can dominate that part in a cell.", "known_error": "These weren't themselves checked against measurements. In 356 oxide cells both constants were a median 2% above those of a method in VASP, whose static constant erred by about 25% against measured oxides. That one was 1.6 to 1.8 times too high for five of nine films with much La or Zr, and only 0.4 to 0.6 of the four highest measured constants, those of Nb₂O₅, SrTa₂O₆, LaLuO₃ and a bismuth borate.", "electronic_dielectric_constant": 4.33, "static_dielectric_constant": 16.5, "mean_born_charges_e": {"O": -2.08, "Sn": 3.94, "Zn": 2.18}}, "run_times": ["r²SCAN+rVV10 relaxation, perturbation theory with a field and Allen–Feldman sums in our DFT code (103 atoms): 666 s on 16 vCPUs (AMD EPYC)."]}